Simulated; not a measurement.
{"formula": "Zn2Si2AsP3", "space_group": "C2", "property": "large polarons", "method": {"name": "r²SCAN, by Fröhlich's model and Feynman's solution of it, from the band masses, the Born charges and the vibrations at Γ", "program": "dft", "known_error": "In our tests on six simple semiconductors and halides, the electrons' coupling lay within 20% of the value that follows from measurements in five (listed by Devreese, arXiv:cond-mat/0004497) and was half of it in CuCl (whose measured phonon we took from memory), and holes, edges of d or f bands and compounds of Pb, Bi or Po weren't tested."}, "notes": ["Spin–orbit coupling is left out. Where an edge is made of the levels of As, other than s levels, it can change that carrier's mass severalfold, and the other values change with the mass.", "Masses are in electron masses, at the polar phonons' energy from each band edge, and α is the Fröhlich coupling. The model leaves out short-range forces, which can trap a carrier whatever its α.", "Here k is in the reciprocal vectors of the cell that is given.", "The remaining notes are on the crystal's structure and ground state.", "The gap in r²SCAN is typically 20 to 30% too narrow, by our tests."], "caution": "Some of these results are doubtful; see the notes after them.", "values": {"electron_frohlich_coupling": null, "electron_polaron_binding_meV": null, "electron_polaron_mass_m_e": null, "hole_frohlich_coupling": 0.16, "hole_polaron_binding_meV": 7.6, "hole_polaron_mass_m_e": 0.38, "mean_longitudinal_polar_phonon_meV": 47}, "structure": {"cell": {"a": 11.867, "b": 5.424, "c": 5.443, "beta": 116.99}, "sites": [["Zn", "4c", 0.1287, 0, 0.8704], ["Si", "4c", 0.1269, 0.5136, 0.3824], ["As", "2a", 0, 0.2698, 0], ["P", "2b", 0, 0.7427, 0.5], ["P", "4c", 0.2499, 0.7595, 0.268]], "relaxed_in": "r²SCAN", "starting_structure": "a calculated one from the Materials Project"}, "ground_state": {"method": "r²SCAN", "program": "dft", "energy_above_hull_meV_per_atom": 4, "magnetic_order": "none"}, "notes_on_the_results": {"notes": ["ε∞ is 9.84 and ε₀ is 11.6, and 1/ε∞ − 1/ε₀, as a mean over directions, is 0.0151. The longitudinal polar modes that screen most lie between 28 and 62 meV.", "Electrons, at Γ: the conductivity mass is 0.36, and α uses ⟨√m⟩² = 0.40. Summed over the polar modes, α is 0.16, and with a mean phonon of 48 meV the length √(ħ/2mω) is 14.1 Å. The polaron is bound by 7.8 meV, and its mass is 0.37. With the band's anisotropy, the coupling adds to the polaron's mass, to first order, as α = 0.19 would in a round band. By direction and band, the masses run from about 0.25 to 1.3 or more, so one mass stands for them only roughly. None of these numbers for the electrons counts as a value, since in r²SCAN another valley at a point near k = (1, 0.12, 0), or a flat stretch of the band, lies within 0.05 eV of their edge, and the model leaves that out.", "Holes, at Γ: the conductivity mass is 0.37, and α uses ⟨√m⟩² = 0.37. Summed over the polar modes, α is 0.16, and with a mean phonon of 47 meV the length √(ħ/2mω) is 14.7 Å. The polaron is bound by 7.6 meV, and its mass is 0.38. With the band's anisotropy, the coupling adds to the polaron's mass, to first order, as α = 0.18 would in a round band. By direction and band, the masses run from about 0.15 to 1.1 or more, so one mass stands for them only roughly.", "Each band within 0.12 eV of an edge is calculated out to 0.4 Å⁻¹ from it, and interpolated smoothly between the calculated directions. The conductivity mass is from the carriers' mean squared speed in those bands, by Boltzmann's weights. Their kT is set to two fifths of the phonons' energy, so that a parabolic band's current would be carried at that energy.", "For the coupling and the range of masses, a band is taken as a parabola in each direction, which understates α and the polaron's mass where it flattens further out. Where it doesn't reach the phonons' energy, the parabola is fitted where it comes nearest to that, and is rough. In the coupling, a split-off band counts by its Boltzmann factor at 300 K, or is left out if it's over 0.04 eV away and flat in some direction. A polaron's mass is the conductivity mass times the factor that Feynman's whole solution gives for the ellipsoid that best fits its band.", "With so narrow a calculated gap, ε∞ and a light band's mass can be far off, and the polarons' values with them."]}, "run_times": {"this_property": ["r²SCAN DFPT Γ-point phonons, permittivity and Born charges with their ground state (8 atoms, 128 k-points, 320-point k-mesh for the field's response in a reduced basis): 3.0 min on 16 vCPUs (Intel Xeon).", "r²SCAN single point with band energies, 4 runs (8 atoms, 60 k-points): from 5 s (bands at 10 k-points) to 18 s (bands at 105 k-points) on 4 vCPUs (AMD EPYC), summing to 42 s.", "Together these used 51 vCPU-minutes."]}}